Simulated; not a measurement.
{"formula": "K2HgAuCl6", "space_group": "C2/m", "property": "effective masses", "method": {"name": "r²SCAN+rVV10 without spin–orbit coupling or phonons, as the bare bands' conductivity masses, averaged over each edge's carriers at 300 K", "program": "The DFT code and BoltzTraP2 26.3.1"}, "notes": ["A carrier's mass is the harmonic mean over directions.", "The distance to the next band is the least at one k-point, among the states within 0.1 eV of the edge.", "The masses are averaged over magnetic domains.", "Spin–orbit coupling on its heavy atoms can change the masses markedly.", "The moments are held in their order, which a real crystal may have lost at 300 K. Another order, even of nearly the same energy, can halve or double a heavy mass.", "Values are capped at 50 mₑ. A heavier mass is only rough, and the interpolation's noise can make it far too light.", "The remaining notes are on the crystal's structure and ground state.", "Without a U, the gap in r²SCAN+rVV10 of a compound with moments on an open d shell can be several times too narrow.", "r²SCAN+rVV10 can choose the wrong magnetic order, or give one to a crystal that really has none."], "caution": "Some of these results are doubtful; see the notes after them.", "structure": {"cell": {"a": 11.238, "b": 6.966, "c": 7.935, "beta": 116.61}, "sites": [["K", "4i", 0.2111, 0, 0.6989], ["Hg", "2a", 0, 0, 0], ["Au", "2d", 0, 0.5, 0.5], ["Cl", "4i", 0.2314, 0, 0.1065], ["Cl", "8j", 0.0567, 0.2536, 0.3314]], "relaxed_in": "r²SCAN+rVV10", "starting_structure": "a calculated one from the Alexandria database"}, "values": {"electron_mass_mₑ": 5.3, "electron_masses_by_direction_mₑ": {"along b": 2.2, "along c": 9.0, "normal to the bc plane": "over 50"}, "electron_density_of_states_mass_mₑ": 11, "effective_density_of_conduction_states_at_300_K_per_cm3": 8.6e+20, "distance_to_the_next_conduction_band_of_its_spin_eV": 1.11, "hole_mass_mₑ": 7.6, "hole_masses_by_direction_mₑ": {"along c": 3.3, "along b": 14, "normal to the bc plane": "over 50"}, "hole_density_of_states_mass_mₑ": 7.0, "effective_density_of_valence_states_at_300_K_per_cm3": 4.7e+20, "distance_to_the_next_valence_band_of_its_spin_eV": 1.52}, "ground_state": {"method": "r²SCAN+rVV10", "program": "dft", "energy_above_hull_meV_per_atom": 42, "magnetic_order": "antiferromagnetic"}, "notes_on_the_results": {"notes": ["Electrons: 2.24 mₑ along b, 9.01 along c and 92 normal to the bc plane, with a harmonic mean of 5.28. Their density-of-states mass, with all bands and valleys, is 10.5 mₑ. At the edge's own wavevector, the next band of its spin lies 1.84 eV higher. Among the states within 0.1 eV of the edge, that vertical distance falls to about 1.11 eV.", "Holes: 3.29 mₑ along c, 13.5 along b and 53 normal to the bc plane, with a harmonic mean of 7.55. Their density-of-states mass, with all bands and valleys, is 7.01 mₑ. At the edge's own wavevector, the next band of its spin lies 1.60 eV lower. Among the states within 0.1 eV of the edge, that vertical distance falls to about 1.52 eV.", "The gap of these bands, 0.66 eV, is well under HSE06's, 1.53, so their edges may be other states than the real ones, or have other shapes.", "The magnetic cell is twice as large as the crystal's primitive cell. That folds the bands, so the next band can be the same one, brought from another wavevector."], "on_the_method": {"known_error": "We have no test on magnets or on bands as narrow as its electrons' and holes', whose masses depend strongly on the functional, and whose real carriers often hop as small polarons."}}, "run_times": {"this_property": ["r²SCAN+rVV10 single point with band energies, 6 runs (20 atoms, 90 k-points, spin-polarised): from 27 s (bands at 1 k-point) to 2.1 min (bands at 320 k-points) on 16 vCPUs, summing to 8.7 min.", "BoltzTraP2, band interpolation and Boltzmann transport (20 atoms, 4 bands, 588 irreducible k-points): 6 s on 4 vCPUs (AMD EPYC).", "Together these used 2.3 vCPU-hours."]}}